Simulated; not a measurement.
{"formula": "Tl3AsSe3", "space_group": "R3m", "property": "lattice thermal conductivity", "of": {"temperature_K": 600}, "method": {"name": "the phonons' Boltzmann equation with three-phonon, four-phonon and isotope scattering, and wave-like tunnelling between branches, on forces from r²SCAN+rVV10", "program": "The DFT code, phono3py 4.13 and FourPhonon 1.3, with our own scripts for the force constants", "known_error": "In our tests near 300 K, some in PBEsol, crystals that were too anharmonic for this method or had imaginary modes came out at 0.3 to 4 times the measured value."}, "notes": ["The crystal is taken as perfectly ordered, and any mixing of its elements on one kind of site, as in a solid solution, would usually lower the conductivity, and greatly if their masses differ widely.", "Wavevectors q are in the reciprocal axes of the conventional cell. After ≡ comes the shortest equivalent one.", "The vibrations are calculated without spin–orbit coupling, which can shift them with such heavy atoms.", "The remaining notes are on the crystal's structure and ground state.", "Without spin–orbit coupling, a narrow gap in r²SCAN+rVV10 of a compound of Sb, Te, Hg or Tl can be too wide as well as too narrow."], "caution": "Some of these results are doubtful; see the notes after them.", "structure": {"cell": {"a": 9.901, "c": 7.114}, "sites": [["Tl", "9b", 0.1287, 0.8713, 0], ["As", "3a", 0, 0, 0.5905], ["Se", "9b", 0.1257, 0.8743, 0.4427]], "relaxed_in": "r²SCAN+rVV10", "starting_structure": "a calculated one from the Materials Project"}, "values": {"conductivity_W_per_m_K": null}, "ground_state": {"method": "r²SCAN+rVV10", "program": "dft", "energy_above_hull_meV_per_atom": 0, "magnetic_order": "none"}, "notes_on_the_results": {"notes": ["The conductivity isn't settled, since in displacements as large as thermal motion's at 600 K the cubic forces are 33.9% of the harmonic ones, and we trust force constants of the lattice at rest only up to 30%. The fitted force constants give no imaginary phonon.", "Its phonons' widths are on average 30.0% of their frequencies, counting none as over 100%, where we trust this perturbation theory only up to 8%. Without four-phonon scattering, whose calculated rates are unsure once they are so high, the mean width would be 17.1%. The solution itself came to 0.18 W/(m K), as a mean over directions. That and the figures below may be far off, and count as no values. In our tests, crystals that were too anharmonic mostly came out at 0.4 to 0.9 times their measured conductivities, but CuI at 4 times. The force constants were fitted to the forces in 178 randomly displaced supercells, with Born charges found by perturbation theory with r²SCAN.", "By direction, the solution came to 0.19 W/(m K) in the plane of a and b, and 0.17 along c.", "The heat capacity is 1.43 MJ/(m³ K). In displacements as large as classical thermal motion's, the cubic forces are 34% of the harmonic ones. The strongest bonds set that figure, which says little of a loosely held atom. Over all the modes, most of which carry little heat, the phonons' widths are on average 30.0% of their frequencies, and would be 17.1% without four-phonon scattering. Four-phonon collisions make 43% of the scattering of those that carry the heat.", "Half of the heat is carried by phonons below 24 cm⁻¹, and nine tenths below 81, in a spectrum that reaches 246 and whose widest gap runs from 142 to 233. Half is carried by free paths of over 0.61 nm, in modes that hold 2.4% of the heat capacity. Half is carried by phonons that are faster than 0.79 km/s, and half by those that live longer than 0.73 ps. These medians follow whichever modes still carry the heat, so more scattering can raise them.", "By frequency, in steps of 10 cm⁻¹ from zero, the shares of the heat are 20, 23, 23, 11, 5, 3, 3, 1 and 6%, with 4% above 90. By branch, counted from the lowest at each wavevector, the first 6 carry 16, 22, 19, 7, 11 and 2%, and the other 15 together 23%.", "These are the 8 modes with the largest shares of the heat on this mesh of 1,617 wavevectors, each with its number of equivalent wavevectors, its frequency, speed and lifetime, and their joint share: branch 3 at q = (0, 0, 1/11), ×2, 10 cm⁻¹, 2.2 km/s, 7.2 ps, 3.2%; branch 3 at q = (1/7, 0, 0), ×6, 11 cm⁻¹, 1.9 km/s, 2.3 ps, 2.9%; branch 1 at q = (1/7, 0, 0), ×6, 5 cm⁻¹, 0.94 km/s, 9.8 ps, 2.9%; branch 1 at q = (0, 0, 1/11), ×2, 4 cm⁻¹, 1.0 km/s, 24 ps, 2.3%; branch 2 at q = (0, 0, 1/11), ×2, 4 cm⁻¹, 1.0 km/s, 24 ps, 2.3%; branch 3 at q = (0, 1/7, 1/11), ×6, 15 cm⁻¹, 2.0 km/s, 1.9 ps, 2.0%; branch 2 at q = (1/7, 0, 0), ×6, 6 cm⁻¹, 1.1 km/s, 3.8 ps, 1.5%; branch 3 at q = (1/7, 0, 1/11), ×6, 14 cm⁻¹, 1.6 km/s, 2.1 ps, 1.5%. The modes nearest Γ also stand for the longer waves that the mesh misses, so their shares, and those of the lowest frequencies, depend on the mesh. The four-phonon rates are sampled at random, so the lifetime and share of a mode that is scattered mostly that way can be far off.", "It would be 25% higher without four-phonon scattering, the same with one isotope of each element, and the same by relaxation times, which treat every collision as resisting the flow. Tunnelling between modes gives 76% of it, or 0.14 W/(m K), which is left out of the shares of the heat above. Our own correction for the longest sound waves, which phono3py's mesh samples poorly, gives 2% of the conductivity. In grains of 100 nm, whose walls scatter every phonon, it is 0.18 W/(m K), or 100% as much. That includes 0.14 W/(m K) of tunnelling, which was calculated again with the walls' scattering added to the modes' widths. Of the heat in those grains, tunnelling aside, half is carried below 24 cm⁻¹ and nine tenths below 81, and the lowest three branches carry 56%. With tunnelling, the conductivity within such a grain is 0.19 W/(m K) along a, 0.19 along b and 0.16 along c. Tunnelling isn't calculated again for the mean values without four-phonon scattering and with one isotope of each element, but is held at 0.14 W/(m K).", "By the fitted force constants, the lowest optical mode at Γ is 20 cm⁻¹, moving the atoms mostly along c, with 60% of its kinetic energy on Tl and 40% on Se; and the lowest mode of the waves that double the cell, at q = (0, 1/2, 1) ≡ (1/2, 1/2, 0), is 17 cm⁻¹, moving the atoms mostly along c, with 79% of its kinetic energy on Tl and 20% on Se. Under 40 cm⁻¹ the fit can be off by tens of cm⁻¹, and can hide a weak instability. A mode can be low because its atoms are heavy, so these shares needn't show which atom is held most loosely.", "At 600 K its phonons are strongly damped. Heat then also shifts their frequencies, which is left out, and can change the value by a third or more.", "A separate calculation of its harmonic spectrum, by frozen waves, found no imaginary mode at its own wavevectors."]}, "run_times": {"this_property": ["Drawing of randomly displaced supercells: 1 s on 4 vCPUs (AMD EPYC).", "r²SCAN+rVV10 single point, 148 runs: from 6 s (35 atoms, 6 k-points) to 21 s (35 atoms, 12 k-points) on 16 vCPUs (AMD EPYC), summing to 30 min.", "r²SCAN+rVV10 single point, 34 runs: from 14 s (21 atoms, 9 k-points) to 26 s (28 atoms, 2×2×2 k-mesh) on 4 vCPUs (AMD EPYC), summing to 11 min.", "r²SCAN DFPT permittivity and Born charges with their ground state (7 atoms, 6×6×6 k-mesh, further k-points of its own for the field's response): 30 s on 16 vCPUs (AMD EPYC).", "phono3py and FourPhonon, phonon Boltzmann transport with three-phonon scattering and randomly sampled four-phonon processes, after a fit of force constants to given forces (7 atoms, 1,617 three-phonon q-points): 3.1 min on 16 vCPUs (AMD EPYC).", "Together these used 9.8 vCPU-hours."]}}